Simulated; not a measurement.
{"property": "binding energies and charge levels of a defect pair", "host": "wurtzite GaN", "formula": "GaN", "space_group": "P6_3mc", "defect": "Fe on a site of Ga next to a vacancy of N", "symbol": "Fe_Ga–v_N", "method": "The defects' values and the gaps are calculated by DFT, and not measured. The main ones are the hybrid HSE06's, with r²SCAN's beside them where those were obtained. The program is the DFT code, a plane-wave PAW code, at 420 eV, with one mean-value k-point in each supercell. In every functional the cell is held at r²SCAN's lattice, and the host's sites and the distances between them are r²SCAN's. At each charge r²SCAN relaxed many starts in the small cell (sites, bonds made or broken, spins and random moves), and the best of those in the main cell. HSE06 then relaxed the best few at the charges that might be stable, with further starts where a carrier might settle on one atom. Charged cells have Kumagai and Oba's correction (Phys. Rev. B 89, 195205), by our own code, with the static permittivity. Band edges are the perfect crystal's in the same functional, a hybrid's from a coarse mesh plus r²SCAN's change to a fine one, and they aren't shifted to the measured gap. As a check of the size, r²SCAN's lowest structures were relaxed again in the large cell. There is no spin–orbit coupling, dispersion term or vibrational energy. Each run's spin is collinear and fixed. Open shells with no net spin were tried only on dangling bonds in a covalent crystal, or where some moments had turned over by themselves. Holes on separate anions were mostly tried only with parallel spins, so their net spin is undecided.", "known_error": "Against 60 measured levels of pairs, most of them in Si and none a deep one in an oxide, this method's HSE06 missed by 0.09 eV on average and by at most 0.42, so close levels or spins may be in the wrong order, and 14 of the 60 came out metastable or at or beyond a band's edge. Against 18 measured binding energies HSE06 missed by 0.21 eV on average and by at most 0.74, nearly always binding too strongly. Other functionals' values weren't checked against measurements. Levels in wide-gap oxides and nitrides are probably less sure, since they move with the share of exact exchange. The large cell moved about 95% of r²SCAN's levels and bindings by 0.09 eV or less, though it tends to move a layered host's further. Searching 61 defects again, with three times the random moves, found a lower state in HSE06 for 5 of them, by 0.2 to 0.5 eV, and at 7 of 183 stable charges.", "definitions": "The two parts are nearest neighbours of their kinds of site, and an interstitial lies beside its partner or on an atom beside it. A binding energy is the separate parts' energy less the pair's, so it's positive where they attract. At a fixed charge the parts share it in the cheapest way that their counted states allow, which may leave a hole (h⁺) or an electron (e⁻) to the crystal. At a given Fermi level each has its own stable charge, and electrons come and go at that level. A neutral defect is the lowest of its neutral state and its charged ones with their carriers given to the crystal, at the band's edge or self-trapped. Each charge has the lowest sites, shape and spin that were found for it, so a level may join states on unlike sites. Levels are thermodynamic. Stable charges, structures and unlabelled values are HSE06's. A level at or just beyond an edge is of a localised state, and may lie inside the real gap, above all where HSE06's is too narrow. Another functional's values are for the same charges, from its own valence band, and may lie outside its own gap. They're left out where no such state was obtained in it, or its lowest isn't counted. A state isn't counted if a carrier has over 30% of its weight spread on the far half of the atoms, so shallow, hydrogen-like levels are missing, and such a donor or acceptor shows as charged across the gap. Nor is one in which the host breaks down at an extreme charge, by joining its anions with more holes than the parts bring or by further atoms leaving their sites, though most that have a milder charge's shape do count, as do most pairs with v_O at +2. Such states weren't searched in full. A state's energy is its cell's less the perfect cell's, with its electrons exchanged at the valence band's top and no reservoir for its atoms. Its nearest atoms are in Å from its middle. An atom's moment is the spin in its share of the cell, which can be a neighbour's dangling bond's. A small v is a vacancy.", "notes_with_values_in_HSE06_unless_they_name_another_method": [], "band_gap_eV": {"HSE06": 3.2, "r2SCAN": 2.35}, "binding_energies": {"at_fixed_charge": [{"reaction": "Fe_Ga(0) + v_N(+3) → Fe_Ga–v_N(+3)", "binding_eV": {"HSE06": 0.11, "r2SCAN": 0.15, "r2SCAN_in_the_large_cell": 0.15}}, {"reaction": "Fe_Ga(0) + v_N(+2) → Fe_Ga–v_N(+2)", "binding_eV": {"HSE06": 0.43, "r2SCAN": 0.45, "r2SCAN_in_the_large_cell": 0.43}}, {"reaction": "Fe_Ga(0) + v_N(+1) → Fe_Ga–v_N(+1)", "binding_eV": {"HSE06": 0.1, "r2SCAN": 0.18, "r2SCAN_in_the_large_cell": 0.17}}, {"reaction": "Fe_Ga(-1) + v_N(+1) → Fe_Ga–v_N(0)", "binding_eV": {"HSE06": 1.31, "r2SCAN": 1.51, "r2SCAN_in_the_large_cell": 1.51}}, {"reaction": "Fe_Ga(-1) + v_N(0) → Fe_Ga–v_N(-1)", "binding_eV": {"HSE06": 1.77, "r2SCAN": 2.24, "r2SCAN_in_the_large_cell": 2.24}}], "by_fermi_level_in_HSE06": [{"fermi_level": "the valence band's top", "reaction": "Fe_Ga(0) + v_N(+3) → Fe_Ga–v_N(+3)", "binding_eV": {"HSE06": 0.11}}, {"fermi_level": "mid-gap", "reaction": "Fe_Ga(0) + v_N(+1) + e⁻ → Fe_Ga–v_N(0)", "binding_eV": {"HSE06": 0.16}}, {"fermi_level": "the conduction band's bottom", "reaction": "Fe_Ga(-1) + v_N(0) → Fe_Ga–v_N(-1)", "binding_eV": {"HSE06": 1.77}}], "between_neutral_defects_in_HSE06": {"binding_eV": {"HSE06": 1.65}, "with_their_carriers_in_the_crystal": []}}, "stable_charges_in_HSE06": [3, 2, 1, 0, -1], "charge_transition_levels": [{"transition": "(+3/+2)", "above_valence_band_eV": {"HSE06": 0.15, "r2SCAN": -0.42, "r2SCAN_in_the_large_cell": -0.39}, "below_conduction_band_in_HSE06_eV": 3.05}, {"transition": "(+2/+1)", "above_valence_band_eV": {"HSE06": 0.71, "r2SCAN": 0.13, "r2SCAN_in_the_large_cell": 0.12}, "below_conduction_band_in_HSE06_eV": 2.49}, {"transition": "(+1/0)", "above_valence_band_eV": {"HSE06": 1.54, "r2SCAN": 1.17, "r2SCAN_in_the_large_cell": 1.17}, "below_conduction_band_in_HSE06_eV": 1.65}, {"transition": "(0/-1)", "above_valence_band_eV": {"HSE06": 2.63, "r2SCAN": 1.69, "r2SCAN_in_the_large_cell": 1.69}, "below_conduction_band_in_HSE06_eV": 0.57}], "parts_alone": {"Fe_Ga": {"stable_charges_in_HSE06": [0, -1], "charge_transition_levels": [{"transition": "(0/-1)", "above_valence_band_eV": {"HSE06": 2.75, "r2SCAN": 2.51, "r2SCAN_in_the_large_cell": 2.51}, "below_conduction_band_in_HSE06_eV": 0.45}]}, "v_N": {"stable_charges_in_HSE06": [3, 1, 0], "charge_transition_levels": [{"transition": "(+3/+1)", "above_valence_band_eV": {"HSE06": 0.43, "r2SCAN": -0.14, "r2SCAN_in_the_large_cell": -0.13}, "below_conduction_band_in_HSE06_eV": 2.77}, {"transition": "(+1/0)", "above_valence_band_eV": {"HSE06": 3.09, "r2SCAN": 2.42, "r2SCAN_in_the_large_cell": 2.42}, "below_conduction_band_in_HSE06_eV": 0.11}], "levels_of_metastable_charges_between": [{"transition": "(+3/+2)", "above_valence_band_eV": {"HSE06": 0.47, "r2SCAN": -0.13, "r2SCAN_in_the_large_cell": -0.11}, "below_conduction_band_in_HSE06_eV": 2.73}, {"transition": "(+2/+1)", "above_valence_band_eV": {"HSE06": 0.38, "r2SCAN": -0.15, "r2SCAN_in_the_large_cell": -0.14}, "below_conduction_band_in_HSE06_eV": 2.81}], "levels_at_or_just_beyond_an_edge_in_HSE06": [{"transition": "(0/-1)", "above_valence_band_eV": {"HSE06": 3.19, "r2SCAN": 2.61, "r2SCAN_in_the_large_cell": 2.61}, "below_conduction_band_in_HSE06_eV": 0.01}]}}, "states": [{"method": "HSE06", "charge": 4, "stable_for_fermi_levels_eV": null, "net_spin_μB": 4, "structure": "One Fe lies 0.80 Å from a 4-fold site of Ga, with 4 N at 1.84 to 2.28 Å and 3 Ga at 2.70 to 2.73 Å. A 4-fold site of N is empty, 2.75 Å from the Fe. Its largest moments, in μB, are 3.67 on Fe, 0.13 on N and 0.13 on N.", "energy_eV": {"HSE06": -309.491}, "of_which_Kumagai_Oba_correction_eV": 2.318}, {"method": "HSE06", "charge": 3, "stable_for_fermi_levels_eV": [0.0, 0.15], "net_spin_μB": 5, "structure": "One Fe lies 0.76 Å from a 4-fold site of Ga, with 4 N at 1.90 to 2.33 Å and 3 Ga at 2.71 Å. A 4-fold site of N is empty, 2.71 Å from the Fe. Its largest moments, in μB, are 4.07 on Fe, 0.20 on N, 0.20 on N, 0.19 on N and 0.12 on N.", "energy_eV": {"HSE06": -310.481}, "of_which_Kumagai_Oba_correction_eV": 1.306, "nearest_atoms": ["Fe 0.00 0.00 -1.35", "N -1.64 -0.95 -1.25", "N 1.64 -0.95 -1.25", "N 0.00 1.90 -1.25", "N 0.00 0.00 -3.68", "Ga 0.00 2.23 2.12", "Ga 1.93 -1.12 2.12", "Ga -1.94 -1.12 2.11", "Ga -1.68 -0.97 -3.25", "Ga 1.68 -0.97 -3.25", "Ga 0.00 1.94 -3.25"], "next_state_found": {"method": "HSE06", "higher_by_eV": {"HSE06": 0.26}, "net_spin_μB": 5, "structure": "One Fe lies 0.31 Å from a 4-fold site of Ga, with 3 N at 1.88 to 1.89 Å. A 4-fold site of N is empty, 2.25 Å from the Fe. Its largest moments, in μB, are 4.14 on Fe, 0.20 on N, 0.20 on N and 0.20 on N."}}, {"method": "HSE06", "charge": 2, "stable_for_fermi_levels_eV": [0.15, 0.71], "net_spin_μB": 4, "structure": "One Fe lies on a 4-fold site of Ga, with 3 N at 1.93 Å. A 4-fold site of N is empty, 2.14 Å from the Fe. Its largest moments, in μB, are 3.74 on Fe, 0.12 on N, 0.12 on N and 0.12 on N.", "energy_eV": {"HSE06": -310.335}, "of_which_Kumagai_Oba_correction_eV": 0.56, "nearest_atoms": ["Fe 0.00 -1.01 0.35", "N -1.63 -1.74 -0.38", "N 1.63 -1.74 -0.37", "N 0.00 -0.81 2.27", "Ga 1.87 2.07 0.40", "Ga -1.87 2.07 0.40", "Ga 0.00 0.99 -2.71"], "next_state_found": {"method": "HSE06", "higher_by_eV": {"HSE06": 0.09}, "net_spin_μB": 4, "structure": "One Fe lies on a 4-fold site of Ga, with 3 N at 1.92 Å. A 4-fold site of N is empty, 2.16 Å from the Fe. Its largest moments, in μB, are 3.82 on Fe, 0.14 on N, 0.14 on N and 0.14 on N."}}, {"method": "HSE06", "charge": 1, "stable_for_fermi_levels_eV": [0.71, 1.54], "net_spin_μB": 5, "structure": "One Fe lies on a 4-fold site of Ga, with 3 N at 1.93 to 1.94 Å. A 4-fold site of N is empty, 1.96 Å from the Fe. Its largest moments, in μB, are 4.07 on Fe, 0.18 on N, 0.18 on N and 0.17 on N.", "energy_eV": {"HSE06": -309.625}, "of_which_Kumagai_Oba_correction_eV": 0.136, "nearest_atoms": ["Fe 0.00 -0.93 0.32", "N 1.59 -1.82 -0.32", "N -1.59 -1.82 -0.32", "N 0.00 -0.90 2.26", "Ga 1.60 1.85 0.32", "Ga -1.60 1.86 0.32", "Ga 0.00 0.93 -2.32"]}, {"method": "HSE06", "charge": 0, "stable_for_fermi_levels_eV": [1.54, 2.63], "net_spin_μB": 4, "structure": "One Fe lies on a 4-fold site of Ga, with 3 N at 1.99 to 2.03 Å. A 4-fold site of N is empty, 1.85 Å from the Fe. Its largest moments, in μB, are 3.67 on Fe.", "energy_eV": {"HSE06": -308.081}, "of_which_Kumagai_Oba_correction_eV": 0, "nearest_atoms": ["Fe -0.01 -0.01 -0.93", "Ga 0.00 1.80 1.53", "Ga 1.56 -0.90 1.53", "Ga -1.57 -0.90 1.57", "N -1.62 -0.93 -1.64", "N 1.64 -0.92 -1.65", "N 0.02 1.89 -1.66"], "next_state_found": {"method": "HSE06", "higher_by_eV": {"HSE06": 0.12}, "net_spin_μB": 4, "structure": "One Fe lies on a 4-fold site of Ga, with 3 N at 1.96 Å. A 4-fold site of N is empty, 2.20 Å from the Fe. Its largest moments, in μB, are 3.63 on Fe."}}, {"method": "HSE06", "charge": -1, "stable_for_fermi_levels_eV": [2.63, 3.2], "net_spin_μB": 3, "structure": "One Fe lies 0.46 Å from a 4-fold site of Ga, with 3 N at 2.11 to 2.12 Å and 3 Ga at 2.68 Å. A 4-fold site of N is empty, 1.50 Å from the Fe. Its largest moments, in μB, are 3.28 on Fe, -0.10 on Ga, -0.10 on Ga and -0.10 on Ga.", "energy_eV": {"HSE06": -305.452}, "of_which_Kumagai_Oba_correction_eV": 0.197, "nearest_atoms": ["Fe 0.00 0.00 -0.75", "Ga 1.52 -0.88 1.27", "Ga -1.52 -0.88 1.28", "Ga 0.00 1.76 1.27", "N 0.00 1.85 -1.78", "N -1.60 -0.92 -1.78", "N 1.60 -0.92 -1.78"], "next_state_found": {"method": "HSE06", "higher_by_eV": {"HSE06": 0.09}, "net_spin_μB": 3, "structure": "One Fe lies 0.41 Å from a 4-fold site of Ga, with 3 N at 2.10 to 2.12 Å and 3 Ga at 2.71 Å. A 4-fold site of N is empty, 1.53 Å from the Fe. Its largest moments, in μB, are 3.38 on Fe, -0.12 on Ga, -0.12 on Ga and -0.11 on Ga."}}, {"method": "HSE06", "charge": -2, "stable_for_fermi_levels_eV": null, "net_spin_μB": 2, "structure": "One Fe lies 0.57 Å from a 4-fold site of Ga, with 3 N at 2.17 to 2.23 Å and 3 Ga at 2.54 to 2.57 Å. A 4-fold site of N is empty, 1.38 Å from the Fe. Its largest moments, in μB, are 2.89 on Fe, -0.20 on Ga, -0.19 on Ga and -0.19 on Ga.", "energy_eV": {"HSE06": -301.63}, "of_which_Kumagai_Oba_correction_eV": 0.732}], "search": {"charges_tried": [-3, -2, -1, 0, 1, 2, 3, 4, 5], "r2SCAN_relaxations_in_the_small_cell": 463, "r2SCAN_relaxations_in_the_main_cell": 66, "HSE06_relaxations": 20}, "host_crystal": {"lattice": "relaxed in r²SCAN", "primitive_cell_Å": ["3.1830 0.0000 0.0000", "-1.5915 2.7566 0.0000", "0.0000 0.0000 5.1833"], "atoms_Å": ["Ga 0.0000 1.8377 0.0001", "Ga 1.5915 0.9189 2.5917", "N 0.0000 1.8377 1.9530", "N 1.5915 0.9189 4.5447"], "static_permittivity_in_r2SCAN_xx_yy_zz": [9.6, 9.6, 10.6], "supercells": {"small": {"atoms": 72, "nearest_image_Å": 9.9}, "main": {"atoms": 156, "nearest_image_Å": 12.6, "matrix": [[3, -1, 1], [-2, -3, 2], [1, -2, -2]], "k_point": [0.23, 0.27, 0.25]}, "large": {"atoms": 312, "nearest_image_Å": 16.4}}}, "run_times": ["search of many r²SCAN relaxations, four at a time, in the small cell, 13 runs (71 to 72 atoms): 732 to 2,962 s each on 16 vCPUs (AMD EPYC).", "r²SCAN relaxation, in the main cell, 72 runs: 49 to 487 s each on 8 vCPUs (AMD EPYC).", "HSE06 band edges, in the primitive cell (4 atoms): 11 s on 32 vCPUs (AMD EPYC).", "r²SCAN band edges, in the primitive cell, 2 runs (4 atoms): 6 to 9 s each on 32 vCPUs (AMD EPYC).", "HSE06 relaxation, in the main cell, 21 runs: 6 to 23 s each on one H100.", "r²SCAN relaxation, in the large cell: 58 s on 32 vCPUs (AMD EPYC).", "r²SCAN relaxation, in the large cell, 5 runs: 8 to 11 s each on one H100."]}